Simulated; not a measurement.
{"formula": "KV2Br8", "space_group": "C2/m", "property": "plasma frequency and Fermi velocity", "method": {"name": "r²SCAN+U+rVV10 (U = 1 eV on V)", "program": "The DFT code and BoltzTraP2 26.3.1", "known_error": "In our tests on 28 metals, its plasma frequencies missed the measured ones by 13% in the median and were mostly too high, most of all in the magnets Fe and FeSn, at 1.7 and 2.6 times the measured."}, "notes": ["BoltzTraP2 interpolated the bands from 1146 irreducible k-points. The sums over the Fermi surface are at 300 K, without spin–orbit coupling. The plasma frequency is Drude's, unscreened. All electrons are taken to have one mean free path λ, which isn't calculated. Correlations that make electrons heavier are left out.", "These figures depend on the U, and this method can leave a real Mott insulator metallic.", "These are the figures of the magnetic order that is given, and can change much with that order.", "The remaining notes are on the crystal's structure and ground state.", "r²SCAN+U+rVV10 can choose the wrong magnetic order, or give one to a crystal that really has none."], "caution": "The crystal's structure or ground state is in some doubt; see the notes after the results.", "structure": {"cell": {"a": 13.236, "b": 7.452, "c": 8.162, "beta": 106.41}, "sites": [["K", "2a", 0, 0, 0], ["V", "4i", 0.2036, 0, 0.6884], ["Br", "4i", 0.1577, 0, 0.3907], ["Br", "4i", 0.3857, 0, 0.8047], ["Br", "8j", 0.1319, 0.2515, 0.7849]], "relaxed_in": "r²SCAN+U+rVV10 (U = 1 eV on V)", "starting_structure": "a calculated one from the Alexandria database"}, "values": {"plasma_frequency_eV": 0.46, "rms_fermi_velocity_1e5_m_per_s": 0.76, "resistivity_times_mean_free_path_1e-16_ohm_m2": 197, "lowest_plasma_frequency_eV": 0.41, "highest_plasma_frequency_eV": 0.52, "resistivity_times_mean_free_path_along_best_axis_1e-16_ohm_m2": 150, "resistivity_times_mean_free_path_along_worst_axis_1e-16_ohm_m2": 234, "spin_polarisation_of_current_percent": 100}, "ground_state": {"method": "r²SCAN+U+rVV10", "program": "dft", "energy_above_hull_meV_per_atom": 110, "magnetic_order": "ferromagnetic"}, "notes_on_the_results": {"notes": ["The plasma frequency is 0.52 eV along c, 0.43 along b and 0.41 normal to the bc plane, with a root mean square of 0.46.", "The resistivity times λ is 150 × 10⁻¹⁶ Ω m² at 2° from c, 231 along b and 234 at 2° from the normal to the bc plane, with a harmonic mean of 197.", "The mean plasma frequency is 0.46 eV for the majority spin and 0.00 eV for the minority spin, which add in squares. In these sums the two spins have 0.48 and 0.00 states per eV and atom. With one relaxation time, the current's spin polarisation is 100%, in favour of the majority spin.", "The remaining notes are on the crystal's structure and ground state.", "The crystal's relaxation moved far from the starting structure.", "The ground state's Fermi level lies about 0.2 eV below a gap of about 1.2 eV, with 1 hole between them for every 11 atoms.", "The crystal comes out as a metal with its U, which suits insulators: a U favours moments, and an order of charges or orbitals that would open a gap can be missed."]}, "run_times": {"this_property": ["r²SCAN+U+rVV10 single point with band energies, 8 runs (11 atoms, 240 k-points, spin-polarised): from 31 s (bands at 152 k-points) to 99 s (bands at 320 k-points) on 16 vCPUs, summing to 8.0 min.", "BoltzTraP2, band interpolation and Boltzmann transport, 4 runs (11 atoms, 4 bands): from 2 s (152 irreducible k-points) to 6 s (1,146 irreducible k-points) on 4 vCPUs (AMD EPYC), summing to 13 s.", "Together these used 2.2 vCPU-hours."]}}